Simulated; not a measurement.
{"formula": "CaCuO2", "space_group": "Cmcm", "property": "relaxed structure and formation energy", "method": {"name": "r²SCAN", "program": "dft", "known_error": "On oxides and halides in our tests, it missed measured formation enthalpies by 0.07 eV per atom and volumes by 1% on average. Its competing phases and elements may have used one too. Put on one zero, their energies agreed within 0.13 meV per atom in nine of ten, but about one magnetic run in fifty ended in another state."}, "notes": ["A learned potential took the relaxation's first steps, and DFT finished it. No distortion of lower symmetry was looked for, except any that an order of spins or orbitals brings, so the crystal may be unstable against one.", "The hull is built from a list of measured and predicted phases of these elements, in the same method. Most of those were relaxed by a learned potential and then loosely by DFT, which in a few left the potential's cell as it was.", "In our tests the cohesive energies of 22 transition metals missed by 0.4 eV per atom on average, and a compound carries its elements' errors in proportion.", "A label such as O1 counts that element's sites, in the structure's order.", "The formation energy is relative to fcc Ca, fcc Cu and O₂ molecules.", "Its gap is called direct or indirect in the zone of the magnetic cell, which is twice as large as the crystal's primitive cell and folds its bands.", "r²SCAN can choose the wrong magnetic order, or give one to a crystal that really has none."], "caution": "Some of these results are doubtful; see the notes after them.", "structure": {"cell": {"a": 3.304, "b": 15.786, "c": 3.823}, "sites": [["Ca", "4c", 0, 0.1718, 0.25], ["Cu", "4c", 0, 0.4374, 0.25], ["O", "4c", 0, 0.3168, 0.25], ["O", "4c", 0, 0.5591, 0.25]], "relaxed_in": "r²SCAN", "before_relaxation": {"source": "a calculated one from the Alexandria database", "space_group": "Cmcm", "cell": {"a": 3.363, "b": 15.777, "c": 3.889}, "sites": [["Ca", "4c", 0, 0.1712, 0.25], ["Cu", "4c", 0, 0.4375, 0.25], ["O", "4c", 0, 0.3166, 0.25], ["O", "4c", 0, 0.5596, 0.25]]}}, "values": {"formation_energy_eV_per_atom": -1.993, "energy_above_hull_meV_per_atom": 19, "cohesive_energy_eV_per_atom": 4.91, "band_gap_eV": 1.23, "gap_is_direct": false, "least_direct_gap_eV": 1.24, "density_g_per_cm3": 4.52, "volume_Å3_per_atom": 12.46, "magnetic_order": "antiferromagnetic", "kind_of_order_is_decided_in_this_method": true, "net_moment_μB_per_formula_unit": 0.0, "dimensions_of_bonding": 3, "is_polar": false, "nearest_neighbours_Å": {"Cu–O": 1.9, "Ca–O": 2.29}, "neighbours": {"Ca": "7 O (1 at 2.29, 2 at 2.43 and 4 at 2.53 Å)", "Cu": "4 O (1 at 1.90, 2 at 1.91 and 1 at 1.92 Å) [CuO₄ square]", "O1": "1 Cu at 1.90 Å and 5 Ca (1 at 2.29 and 4 at 2.53 Å)", "O2": "3 Cu (2 at 1.91 and 1 at 1.92 Å) and 2 Ca at 2.43 Å"}, "shortest_distances_of_other_pairs_Å": {"Cu–Cu": 2.75, "Ca–Cu": 3.06, "Ca–Ca": 3.3}, "lowest_mixture_of_other_formulas": [{"formula": "Ca2CuO3", "space_group": "Immm", "share_of_atoms": 0.6, "formation_energy_eV_per_atom": -2.418, "structure_is_from": "the Materials Project"}, {"formula": "CaCu3O4", "space_group": "Pm-3n", "share_of_atoms": 0.4, "formation_energy_eV_per_atom": -1.402, "structure_is_from": "the Materials Project"}], "energy_above_that_mixture_meV_per_atom": 19}, "measured": ["Measured on CaCuO2 (P4/mmm): band gap 1.5 eV."], "notes_on_the_results": {"notes": ["Through its 7 O, Ca shares faces with 2 Ca, edges with 6 Ca and 4 Cu, and corners with 4 Ca and 3 Cu. Through its 4 O, Cu shares edges with 4 Ca and 2 Cu, and corners with 3 Ca and 2 Cu (Cu–O–Cu 177°).", "Another structure of this formula, one from the Materials Project in space group P4/mmm, lies 11 meV per atom below the crystal. That structure has a formation energy of −2.004 eV per atom and 11.6 Å³ per atom, and is listed with 4 atoms in its primitive cell. On its own mesh of k-points, that structure's gap is 0.2 eV in r²SCAN (a full calculation may find another magnetic order, and a gap that differs by about 1 eV). The Materials Project or the COD lists a sample in that space group.", "The relaxed crystal is itself among the listed phases, one built by analogy with a form of SrCuO₂.", "Without a U, the gap in r²SCAN of a compound with moments on an open d shell can be several times too narrow."]}, "run_times": {"relaxation_and_ground_state": ["The learned potential PET-MAD, first guess at the structure, which DFT may not use (8 atoms): 11 s on 4 vCPUs (Intel Xeon).", "r²SCAN single point, 9 runs (8 atoms): from 7 s (320 k-points, light settings) to 20 s (320 k-points, spin-polarised, light settings) on 4 vCPUs (AMD EPYC), summing to 1.7 min.", "r²SCAN single point, 7 runs (16 atoms, spin-polarised): from 5 s (160 k-points, light settings) to 19 s (216 k-points) on 16 vCPUs (AMD EPYC), summing to 77 s.", "r²SCAN relaxation, 4 runs: from 6 s (8 atoms, 384 k-points, 6 steps) to 9 s (8 atoms, 384 k-points, spin-polarised, 6 steps) on 16 vCPUs (AMD EPYC), summing to 32 s.", "r²SCAN single point with band energies, 3 runs (16 atoms, 216 k-points, spin-polarised): from 20 s (bands at 62 k-points) to 36 s (bands at 172 k-points) on 16 vCPUs (AMD EPYC), summing to 79 s.", "Together these used 58 vCPU-minutes."]}}